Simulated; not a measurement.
{"formula": "LaCu6Au6", "space_group": "Immm", "property": "plasma frequency and Fermi velocity", "method": {"name": "r²SCAN", "program": "The DFT code and BoltzTraP2 26.3.1", "known_error": "In our tests on 28 metals, its plasma frequencies missed the measured ones by 13% in the median and were mostly too high, most of all in the magnets Fe and FeSn, at 1.7 and 2.6 times the measured."}, "notes": ["BoltzTraP2 interpolated the bands from 1220 irreducible k-points. The sums over the Fermi surface are at 300 K, without spin–orbit coupling. The plasma frequency is Drude's, unscreened. All electrons are taken to have one mean free path λ, which isn't calculated. Correlations that make electrons heavier are left out."], "structure": {"cell": {"a": 5.177, "b": 8.98, "c": 8.969}, "sites": [["La", "2a", 0, 0, 0], ["Cu", "4j", 0.5, 0, 0.2361], ["Cu", "8k", 0.25, 0.25, 0.25], ["Au", "4g", 0, 0.3453, 0], ["Au", "4h", 0, 0.3041, 0.5], ["Au", "4i", 0, 0, 0.3387]], "relaxed_in": "r²SCAN", "starting_structure": "a calculated one from the Alexandria database"}, "values": {"plasma_frequency_eV": 4.72, "rms_fermi_velocity_1e5_m_per_s": 6.79, "resistivity_times_mean_free_path_1e-16_ohm_m2": 15.8, "lowest_plasma_frequency_eV": 3.94, "highest_plasma_frequency_eV": 5.26, "resistivity_times_mean_free_path_along_best_axis_1e-16_ohm_m2": 13.7, "resistivity_times_mean_free_path_along_worst_axis_1e-16_ohm_m2": 20.3}, "ground_state": {"method": "r²SCAN", "program": "dft", "energy_above_hull_meV_per_atom": 21, "magnetic_order": "none"}, "notes_on_the_results": {"notes": ["The plasma frequency is 5.26 eV along c, 4.87 along b and 3.94 along a, with a root mean square of 4.72. On their own k-mesh, these sums have 0.30 states per eV and atom at the Fermi level.", "The resistivity times λ is 13.7 × 10⁻¹⁶ Ω m² along c, 14.7 along b and 20.3 along a, with a harmonic mean of 15.8."]}, "run_times": {"this_property": ["r²SCAN single point with band energies, 8 runs (13 atoms, 256 k-points): from 9 s (bands at 71 k-points) to 47 s (bands at 610 k-points) on 16 vCPUs, summing to 3.7 min.", "BoltzTraP2, band interpolation and Boltzmann transport, 4 runs (13 atoms, 5 bands): from 6 s (71 irreducible k-points) to 15 s (1,220 irreducible k-points) on 4 vCPUs (AMD EPYC), summing to 38 s.", "Together these used 62 vCPU-minutes."]}}